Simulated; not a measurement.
{"formula": "CaPdO3", "space_group": "Pnma", "property": "refractive index and optical absorption", "method": {"name": "r²SCAN by independent particles, moved to HSE06's gap, without excitons, local fields, phonons or spin–orbit coupling", "program": "dft", "known_error": "In our tests on 54 crystals with direct gaps over 1.2 eV, it missed the refractive index measured below the gap by 3% on average, while Abbe numbers were about a quarter too high, and absorption near the edge was often only half the measured."}, "notes": ["The onsets share the error of HSE06's gap. We have no test on such crystals, and in our tests on nine compounds of Pd, Pt or Ir without moments, none an oxide, fluoride or chloride, HSE06 missed the measured gap by 0.3 eV on average, either way."], "caution": "Some of these results are doubtful; see the notes after them.", "structure": {"cell": {"a": 5.606, "b": 7.647, "c": 5.333}, "sites": [["Ca", "4c", 0.0685, 0.25, 0.4796], ["Pd", "4a", 0, 0, 0], ["O", "4c", 0.4616, 0.25, 0.6095], ["O", "8d", 0.1975, 0.5547, 0.6907]], "relaxed_in": "r²SCAN", "starting_structure": "a calculated one from the Open Quantum Materials Database"}, "values": {"refractive_index_at_long_wavelengths": 3.2, "electronic_permittivity": 10.3, "refractive_index_at_589_nm": 4.42, "refractive_index_at_589_nm_by_polarisation": {"along a": 4.55, "along b": 4.39, "along c": 4.3}, "birefringence_at_long_wavelengths": 0.157, "birefringence_at_589_nm": 0.258, "abbe_number": null, "onset_of_direct_absorption_at_1_per_μm_eV": 1.84, "onset_above_band_gap_eV": 0.28, "onset_of_direct_absorption_at_10_per_μm_eV": 2.07, "direct_absorption_at_589_nm_per_μm": 12, "efficiency_of_an_ideal_solar_cell_0.5_μm_thick_by_direct_absorption_percent": 22.2}, "ground_state": {"method": "r²SCAN", "program": "dft", "energy_above_hull_meV_per_atom": 41, "magnetic_order": "none"}, "notes_on_the_results": {"notes": ["Every transition is moved up by 1.04 eV, which makes the least direct gap 1.70 eV, as in HSE06. The band gap in HSE06 is 1.56 eV, and without phonons nothing is absorbed between the two.", "The transition across r²SCAN's least direct gap, at Γ, is forbidden or nearly so: its Kane energy 2|p|²/m is under 0.01 eV. No transition at that point up to 3.0 eV higher has a mean Kane energy of 1 eV.", "Some polarisation reaches 1 per μm at 1.79 eV, and at 1.88 eV all of them do, a spread of 0.09 eV. By axis, it is first reached at 1.84 eV along a, 1.79 eV along b and 1.88 eV along c.", "Up to 9 eV, the mean ε₂, smoothed by 0.1 eV, has peaks of 19 at 2.9 eV, 15 at 3.4 eV and 8.1 at 5.1 eV.", "Light of 589 nm lies above the direct gap, so the index there is the real part of a complex one, which we haven't tested and which can change fast with the wavelength. The mean index doesn't rise from 656 nm to 486, where it is 4.13 and 3.91, so it has no Abbe number.", "Sunlight (AM1.5G) offers 26.8 mA/cm² above the band gap of 1.56 eV, of which a film 500 nm thick on a mirror, with no reflection at its front, absorbs 19.2 by direct transitions. With only the radiative loss of a perfect absorber with that gap, a film's efficiency would be 22.2%. That is as uncertain as the absorption near the edge.", "The shift exceeds the gap that it corrects, so the strength of the absorption near the edge is uncertain.", "The remaining notes are on the crystal's structure and ground state.", "The crystal lies 41 meV per atom above another structure of this formula, one built by analogy with a form of CaRhO₃, in space group P2_1/m.", "In our tests on compounds of Rh, Ir, Pd, Pt or Au with oxygen or a halogen, so narrow a gap in r²SCAN was typically 45 to 65% narrower than HSE06's, which may itself be too wide."]}, "run_times": {"this_property": ["HSE06 single point with band energies (20 atoms, 64 k-points, bands at 3 k-points): 22 s on 16 vCPUs (AMD EPYC).", "r²SCAN single point with independent-particle optics (20 atoms, 150 k-points, 75-point k-mesh for the optics, 185 bands, k·p interpolation between the k-points): 96 s on 4 vCPUs (AMD EPYC).", "r²SCAN single point with independent-particle optics (20 atoms, 150 k-points, 1 k-point for the optics, 66 empty bands): 32 s on 4 vCPUs (AMD EPYC).", "Together these used 14 vCPU-minutes."]}}